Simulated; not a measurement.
{"formula": "CeCuSn", "space_group": "P6_3/mmc", "property": "a calculation that gave no result", "of": {"calculation": "magnetocrystalline anisotropy", "settings": {"functional": "r2SCAN", "self-consistent": false}}, "method": {"name": "magnetocrystalline anisotropy, for the crystal as relaxed in r²SCAN", "program": "dft"}, "notes": ["The remaining notes are on the crystal's structure and ground state.", "A real form can lie above another if it is made at high pressure or temperature. DFT can also misrank two forms, as r²SCAN puts rutile above anatase, and hcp Co above bcc.", "r²SCAN leaves the 4f electron of trivalent Ce at the Fermi level, which can make an insulator a metal. A partly filled 4f shell has several states in r²SCAN, and a calculation can end in one that is up to 0.1 eV per atom above the lowest.", "r²SCAN can give a metal moments that are too large, or that the real one lacks, and can choose the wrong order."], "caution": "The crystal's structure or ground state is in some doubt; see the notes after the results.", "structure": {"cell": {"a": 4.533, "c": 8.24}, "sites": [["Ce", "2a", 0, 0, 0], ["Cu", "2c", "1/3", "2/3", 0.25], ["Sn", "2d", "1/3", "2/3", 0.75]], "relaxed_in": "r²SCAN", "starting_structure": "a calculated one from the Materials Project"}, "ground_state": {"method": "r²SCAN", "program": "dft", "energy_above_hull_meV_per_atom": 9, "magnetic_order": "ferromagnetic", "kind_of_order_is_decided_in_this_method": false}, "notes_on_the_results": {"notes": ["The anisotropy is not settled, since the spins' response to spin–orbit coupling could not be solved.", "The remaining notes are on the crystal's structure and ground state.", "The crystal lies 9 meV per atom above another structure of this formula, one from OQMD in space group F-43m.", "The magnetic order is undecided, since the lowest states are too close to rank with confidence."]}, "run_times": {"this_calculation": ["r²SCAN single point with force-theorem magnetic anisotropy, stopped by an error (6 atoms, 320 k-points, spin-polarised): 29 s on 16 vCPUs (AMD EPYC)."]}}